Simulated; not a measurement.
{"step": "CFO* → CO* + F*", "face": "Ru(0001)", "about": "Part of a network of reactions for the thermal atomic layer deposition of Ru on itself. The slab was cut from the crystal at rev-vdW-DF2's lattice (a = 2.711, c = 4.276 Å), and is 6.4 Å thick, with its lowest 50% of atoms held. In rev-vdW-DF2's tests of this slab with Cl, CO and an adatom, a finer k-mesh than the energies' moved an energy of adsorption by up to 0.01 eV (0.5%), a wider cell (where the site was the same) by 0.01 eV (0.6%), and more held layers by 0.07 eV (3.3%), where the percentages are of those energies' mean size.", "method": "Plane-wave PAW DFT in our DFT code. rev-vdW-DF2 made the structures and vibrations, from starts that learned potentials proposed, and r²SCAN+rVV10, optB88-vdW and RPBE are single points on those structures. optB88-vdW is close kin to rev-vdW-DF2, so their agreement shows little, and RPBE has no dispersion, so it binds large fragments too weakly. A star marks what is adsorbed. Each fragment is alone in its cell on a clean face, where a film that grows is crowded and rough. Energies are electronic, with no zero-point energy unless they say so. The slab is Ru64, with its lowest 32 atoms held, in a cell of 1.02 nm² by 22.5 Å, with a dipole correction. Its k-mesh is 2×2 shifted for structures and 3×3 shifted for energies, which are extrapolated from a Gaussian smearing of 0.2 eV. Each energy had a search for lower electronic states. rev-vdW-DF2's also tested for a magnet, and the other methods have spin only where it found one. Wavenumbers are with the slab held still, so by the reduced mass the stretch of a bond to one of its atoms is too low, by up to about half where that atom is much the lighter. Reactants and products are each at their lowest found, and apart, from runs that aren't among those timed here. Atoms count as bonded within 1.22 times the sum of their covalent radii plus 0.1 Å, and hollows of different stacking aren't told apart.", "search": "The learned potential PET-MAD began 18 scans and 40 guesses with the bonds half made, and refined the lowest, which it also tried at 24 other places. Another learned potential climbed from 32 copies of the lowest tops. DFT tried 3 of the lowest paths, and a lower one may exist. Moves between sites and conformers are taken to be faster than the step. One calculator jumped between all these structures, which is the likely cause of any warning on its trajectory's energy.", "known_errors": ["Against 15 barriers of small molecules on Ru, Rh, Ir and NiAl, derived from measurements (three are those of functionals that match molecular beams, one of them RPBE), the mean absolute error was 0.41 eV (46% of the mean size) in rev-vdW-DF2, 0.50 (55%) in r²SCAN+rVV10, 0.35 (39%) in optB88-vdW and 0.16 (18%) in RPBE. On average rev-vdW-DF2 put the 7 from the gas 0.56 eV (77%) too low, the 5 splittings on the surface 0.29 eV (31%) too low and the 3 recombinations 0.28 eV (22%) too high. In rev-vdW-DF2, 29 differences between them of over 0.2 eV (0.87 on average) were 58% off, and 86% had the right sign. So rev-vdW-DF2 missed our pass mark (0.2 eV and 25%, with differences under 50% off and 85% right in sign). RPBE met it. Trends between faces are barely tested. No measured case had a halogen, a precursor or a large ligand, or was on Mo or a silicide.", "A random 162 steps were searched again on PET-MAD alone, about three times as hard and from another seed. In rev-vdW-DF2 its top was over 0.1 eV lower (about 14% of a typical barrier) in 24, and that much higher in 11. Only 10 of the lower ones were converged saddles that lead to the products, and those were at most 0.5 eV lower.", "As a test of the program alone, VASP made r²SCAN+rVV10 single points on the same structures for 1099 steps of smaller fragments without spin. Its barriers differed from our DFT code's by a mean 0.004 eV (0.6% of their mean size), and by at most 0.03."], "outcome": "The top is a saddle that was converged on DFT's forces, with a negative curvature along its mode. DFT relaxations from its two sides gave the structures before and after it. Those could stop at 0.05 eV/Å, so either may be a shelf and no true minimum.", "top_above_the_reactants_eV": {"rev-vdW-DF2": 0.3, "r²SCAN+rVV10": 0.25, "optB88-vdW": 0.31, "RPBE": 0.39, "range": "0.14 eV, 45% of their mean size (0.06 eV without RPBE)"}, "reaction_energy_eV": {"rev-vdW-DF2": -1.04, "r²SCAN+rVV10": -1.15, "optB88-vdW": -1.11, "RPBE": -1.11, "range": "0.11 eV, 10% of their mean size (0.11 eV without RPBE)", "signs": "agree"}, "rates": {"about": "By transition-state theory, at kT/h over the highest in free energy of the top and the two sides, with no tunnelling, diffusion or count of equivalent paths. Where two fragments meet, a constant is per site, and is to be multiplied by both coverages. The adsorbate's atoms vibrate harmonically on a rigid slab, with imaginary modes and those under 50 cm⁻¹ raised to that, which understates the entropy of what is loosely bound.", "°C": [200, 300, 400], "forward": {"rev-vdW-DF2_zero_point_change_to_the_top_eV": -0.04, "rev-vdW-DF2_prefactor_over_the_top_at_300_°C_per_s": "3.4e+12", "log10_rate_constant_per_s": {"rev-vdW-DF2": [9.7, 10.2, 10.6], "r²SCAN+rVV10": [10.3, 10.7, 11.0], "optB88-vdW": [9.6, 10.2, 10.5], "RPBE": [8.8, 9.5, 10.0], "range": [1.5, 1.2, 1.0], "range_without_RPBE": [0.7, 0.5, 0.5]}}, "backward": {"rev-vdW-DF2_zero_point_change_to_the_top_eV": 0.0, "rev-vdW-DF2_prefactor_over_the_top_at_300_°C_per_s": "4.3e+11", "log10_rate_constant_per_s": {"rev-vdW-DF2": [-2.6, -0.1, 1.6], "r²SCAN+rVV10": [-3.2, -0.6, 1.2], "optB88-vdW": [-3.5, -0.8, 1.0], "RPBE": [-4.3, -1.5, 0.4], "range": [1.7, 1.4, 1.2], "range_without_RPBE": [0.9, 0.7, 0.6]}}}, "in_rev-vdW-DF2": {"apart": {"CFO*": "O to 1 Ru; C to 1 Ru", "CO*": "C to 1 Ru", "F*": "F to 3 Ru"}, "along_the_path": {"before": {"eV_against_the_top_on_the_structures_mesh": -0.29, "parting_C2–F3_Å": 1.35, "bonded": "O to 1 Ru; C to 1 Ru"}, "top": {"eV_against_the_top_on_the_structures_mesh": 0.0, "parting_C2–F3_Å": 1.46, "bonded": "O to 1 Ru; C to 2 Ru"}, "after": {"eV_against_the_top_on_the_structures_mesh": -1.31, "parting_C2–F3_Å": 4.16, "bonded": "C to 1 Ru; F to 3 Ru"}}, "at_the_top": {"bonds_to_the_slab_Å": {"O1–Ru(s)": [2.23], "C2–Ru(s)": [2.03, 2.35]}, "own_bonds_Å": {"O1–C2": 1.24, "C2–F3": 1.46}, "bader_charge_e": -0.68, "bader_charges_e": {"O1": -1.09, "C2": 1.0, "F3": -0.58}, "work_function_eV": {"clean": 5.3, "with_it": 5.54}, "d_band_centre_of_the_bonded_atoms_when_clean_eV": -1.46, "largest_move_of_a_slab_atom_Å": 0.06, "wavenumbers_cm-1": "73i 70 158 209 291 403 543 729 1431", "structure_Å": "O1 0.00 0.00 2.16; C2 0.98 0.60 1.69; F3 1.20 1.88 2.35; Ru(s) -0.63 0.17 0.03; Ru(s) 2.13 0.18 0.06"}}, "run_times": ["a search for a fragment's poses with the learned potential PET-MAD (67 atoms): 444 s on 16 vCPUs (AMD EPYC).", "a search for a step's saddles with the learned potential PET-MAD (67 atoms): 1,498 s on 16 vCPUs (AMD EPYC).", "rev-vdW-DF2 search for a saddle and its ends in our DFT code, with the learned potential PET-MAD choosing the steps, 2 runs (67 atoms): 545 to 763 s each on 16 vCPUs (AMD EPYC).", "rev-vdW-DF2 relaxation of a slab in our DFT code (64 atoms): 29 s on 16 vCPUs (AMD EPYC).", "rev-vdW-DF2 single point on a slab in our DFT code, with a search for lower electronic states, 3 runs (64 to 67 atoms): 16 to 310 s each on 16 vCPUs (AMD EPYC).", "r²SCAN+rVV10 single point on a slab in our DFT code, with a search for lower electronic states, 2 runs (64 to 67 atoms): 130 to 180 s each on 16 vCPUs (AMD EPYC).", "optB88-vdW single point on a slab in our DFT code, with a search for lower electronic states, 2 runs (64 to 67 atoms): 32 to 52 s each on 16 vCPUs (AMD EPYC).", "RPBE single point on a slab in our DFT code, with a search for lower electronic states, 2 runs (64 to 67 atoms): 24 to 73 s each on 16 vCPUs (AMD EPYC).", "searches for saddles and their ends with a learned potential, and not DFT (67 atoms): 16 s on one shared H100.", "rev-vdW-DF2 force constants of an adsorbate by finite differences in our DFT code (67 atoms): 327 s on 16 vCPUs (AMD EPYC)."]}